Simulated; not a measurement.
{"formula": "TiFeH", "space_group": "Pmma", "property": "magnetocrystalline anisotropy and orbital moments", "method": {"name": "r²SCAN with spin–orbit coupling, in the projected form, by second variation, summed by tetrahedra", "program": "dft", "known_error": "On 20 ferromagnetic metals in our tests, given their measured structures and orders, it had the measured easy direction for 16 and the anisotropy constant within a factor of two for 10, but another order can reverse its sign. r²SCAN has no unique form for spins that can tilt. On 60 random magnets with small cells, in the DFT code but with smearing, older PAW data and coarser k-meshes, the spin–orbit part in its multicollinear form, which we trust less, differed from the projected form's by a median of 21%, and had the other sign for 6. In the projected form, second variation came within 10% of self-consistent runs for 56 of the 58 of those that had both."}, "notes": ["The anisotropy field is 2K/M, the magnetic hardness is √(K/μ₀M²), and the bound on the energy product is for a coercivity as large as that field.", "The anisotropy is for 0 K, and includes the dipolar energy. We haven't tested the orbital moments against measurements.", "The remaining notes are on the crystal's structure and ground state.", "r²SCAN can give a metal moments that are too large, or that the real one lacks, and can choose the wrong order."], "values": {"anisotropy_constant_MJ_per_m3": 0.042, "anisotropy_energy_meV_per_magnetic_atom": 0.0077, "easy_axis": "b", "hard_axis": "c", "direction_is_clear_of_the_k_point_error": true, "anisotropy_field_T": 0.27, "magnetic_hardness_parameter": 0.59, "bound_on_the_energy_product_kJ_per_m3": 30, "spin_magnetisation_T": 0.39, "orbital_moments_μB": {"spins along b": {"Ti": -0.018, "Fe": 0.034}, "spins along a": {"Ti": -0.017, "Fe": 0.037}}}, "structure": {"cell": {"a": 4.392, "b": 2.996, "c": 4.451}, "sites": [["Ti", "2e", 0.25, 0, 0.2534], ["Fe", "2f", 0.25, 0.5, 0.7084], ["H", "2b", 0, 0.5, 0]], "relaxed_in": "r²SCAN", "starting_structure": "a calculated one from the Materials Project"}, "ground_state": {"method": "r²SCAN", "program": "dft", "energy_above_hull_meV_per_atom": 124, "magnetic_order": "ferromagnetic"}, "notes_on_the_results": {"notes": ["Spin–orbit coupling is added to the collinear state by second variation. In r²SCAN the spin moments within atomic spheres are Ti −0.49, Fe 1.59 μB. The magnetic atoms are taken to be those of Fe.", "The easiest direction is b. Spins along a cost 0.0077 meV per magnetic atom more, and along c, the hardest, 0.0309. The barrier between the first two is K = 0.042 MJ/m³, to within about 0.010 from the k-points and how they are summed.", "In meV per magnetic atom, the energy along a less that along b is made of +0.0163 from spin–orbit coupling in second variation with smearing, −0.0015 from removing the smearing and −0.0071 from the dipolar fields between the atoms (without a sample's shape). Half the change in each element's spin–orbit energy is Ti +0.0065, Fe +0.0096, H +0.0000. That splits what two elements cause together equally between them, and would add up to the first part if second order were exact.", "Orbital moments are means over a site's atoms, projected on orthogonalised (Löwdin) atomic orbitals, in second variation, and positive where parallel to the atom's spin.", "The dipolar part is summed over the spin density of the run without spin–orbit coupling. It leaves out each atom's field on itself, taking an atom to be all the points that lie nearest to it. With touching spheres as the atoms, it would be −0.0044 meV per magnetic atom, in place of −0.0071.", "In its projected form, r²SCAN sees the spin density only along the direction that is being tested, so a tilt of the spins away from that direction has no exchange field.", "The finest k-mesh has 5,488 points. The directions' energies are summed on it by tetrahedra, which have no smearing but converge more slowly with the k-mesh. The density, the spin and orbital moments and the elements' shares have a Gaussian smearing of 0.1 eV. The PAW data and the cutoff, of 561 eV, are the defaults of the DFT code."]}, "run_times": {"this_property": ["r²SCAN single point (6 atoms, 686 k-points, spin-polarised): 11 s on 4 vCPUs (Intel Xeon).", "NumPy and SciPy, dipolar sum over the spin density: 2 s on 4 vCPUs (Intel Xeon).", "r²SCAN single point with force-theorem magnetic anisotropy, continued from the converged state (6 atoms, 686 k-points, 5,488-point k-mesh for the non-self-consistent bands, spin-polarised): 91 s on 4 vCPUs (Intel Xeon).", "Together these used 6.9 vCPU-minutes."]}}